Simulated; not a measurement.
{"material": "amorphous SiO₂/largely crystalline HfO₂ with an oxide layer of 75% Po and 25% La", "family": "dipole layers between amorphous silica and largely crystalline hafnia", "design": {"dopant": "La", "codopant": "Po", "share": 75}, "added_cations_1e14_per_cm2": {"La": 1.81, "Po": 5.44}, "method": "Learned potentials made this structure. NEP89 quenched the two films, and PET-MAD relaxed them, and then, with every mass set to 25 u, melted the middle of the stack at 5000 K, held it at 3200 K for 4.5 ps, cooled it to 1400 K in 9 ps and then to 100 K, and relaxed it. r²SCAN at 500 eV (PAW, Γ point, dipole correction) then relaxed it for up to 12 steps, towards 0.12 eV/Å. Atoms tagged 0 stayed where the potentials put them, and those tagged 2 moved as one body. The undoped stacks' and crystalline oxides' values were calculated beforehand in the DFT code, with the same PAW files. A threshold shift is the vacuum step of a blank, which is the same stack with a layer of HfO₂, less this stack's.", "check_against_measurements": "This method missed its check: for six elements, differences between mean shifts were 0.32 V off, where 0.25 was allowed and predicting no change gives 0.44. That supports a large change's direction, and not its size. The other quantities are unchecked. No measured shift was compared for Po.", "limits": "There is no silicon channel, gate metal or fixed charge, and the layer was put at the interface by hand. The potentials have no explicit long-range electrostatics. PET-MAD's energies favour large dipoles more than r²SCAN's do, so it probably exaggerates differences between layers. The slab's free faces can set its gap. The melt's height is fixed by an assumed volume for each oxide, which the added thickness mostly repeats.", "note": "This is one small glass. Its step scatters from glass to glass by 0.6 to 1.2 V, depending on the layer, so only the mean of many is a prediction. A state's shares are as the DFT code divides it among the atoms, and another division would give other shares.", "zero_of_the_shifts": "The blank only adds HfO₂ to HfO₂, which should shift nothing, yet its vacuum step lies 0.26 ± 0.05 V from that of the stack with no layer, for an unknown cause. So the zero of these shifts is unsure by about that much, and those from the blank were mostly more negative than the measured ones.", "threshold_shift_of_all_cells_V": {"mean": -0.697, "standard_error": 0.066, "cells": 127, "mean_from_the_stack_with_no_layer": -0.438}, "r2SCAN": {"vacuum_step_hafnia_less_silica_eV": -1.04, "slab_gap_eV": 3.285, "highest_filled_state_shares": {"Si": 0.0, "O": 0.95, "Hf": 0.04, "Po": 0.0, "La": 0.0}, "lowest_empty_state_shares": {"Si": 0.02, "O": 0.49, "Hf": 0.02, "Po": 0.46, "La": 0.01}, "threshold_shift_V": -0.826, "largest_force_left_eV_per_angstrom": 0.038, "dopants": {"La": {"effective_coordination_number": 5.52, "oxygen_bond_angstrom": 2.435, "share_of_its_oxygens_on_Si": 0.57, "share_of_its_oxygens_on_Hf": 0.5}, "Po": {"effective_coordination_number": 4.23, "oxygen_bond_angstrom": 2.126, "share_of_its_oxygens_on_Si": 0.54, "share_of_its_oxygens_on_Hf": 0.38}}, "Si_O_Si_bridges": 38, "oxygens_on_one_Si": 20, "O_O_bonds": 0}, "structure_from_the_learned_potentials": {"cell_angstrom": [10.5, 10.5, 30.0], "elements": "Si O O O O Si O Si O O O O O O O O Si O O O O Si Si O Si Si Si Si O O O O O O O O O Si O O O Si Si O O O Si O Si Si Si Si O O Si O O O O O O O Si Si O O Si Si O Si O O O O O O O Hf O O O O O O Hf Hf Hf Hf Hf Hf Hf O O Hf Hf Hf Hf Hf Hf Hf Hf Hf Hf O O O O O Hf O O O Hf O O Hf O O O O O O O O O O O O O Hf O O Hf O O O O O Hf O O O O O O O O Po O Po La O O O O O O Po Po O Po Po O O La O O", "tags": "00000110011001011111111110001000100000011011111001110100100101001111111022111212111212111222212111111221221221112122111222122212221122221112211211111111111111111111111", "positions_angstrom": [[9.438, 1.567, 7.578], [3.667, 6.087, 7.737], [10.252, 8.343, 5.957], [7.912, 2.169, 7.731], [0.241, 3.894, 8.859], [1.89, 6.498, 11.801], [6.041, 6.221, 15.343], [0.986, 3.529, 7.486], [6.335, 0.138, 7.492], [3.496, 6.241, 11.641], [8.63, 3.101, 13.326], [3.45, 8.221, 9.26], [4.907, 9.695, 5.6], [0.282, 2.437, 11.332], [9.073, 8.654, 8.457], [1.45, 6.976, 17.312], [9.095, 8.604, 15.12], [7.998, 7.923, 16.17], [9.39, 4.692, 11.161], [1.231, 5.747, 10.516], [8.537, 9.635, 13.985], [4.866, 5.607, 11.009], [6.654, 7.09, 16.578], [9.745, 7.301, 14.407], [10.345, 5.068, 9.938], [6.342, 1.71, 7.847], [2.511, 9.424, 8.67], [1.383, 8.343, 6.161], [7.009, 6.261, 17.931], [2.467, 2.821, 7.608], [5.47, 8.047, 7.541], [5.261, 2.635, 7.031], [6.649, 3.073, 11.632], [9.355, 0.16, 6.797], [1.267, 4.969, 6.811], [10.402, 2.577, 6.722], [9.43, 6.233, 9.197], [3.481, 10.419, 6.012], [10.253, 1.352, 8.972], [2.005, 10.144, 10.008], [7.001, 7.586, 13.383], [2.72, 5.62, 6.491], [1.078, 9.242, 11.012], [8.445, 1.274, 11.226], [5.87, 1.89, 9.399], [5.353, 6.545, 9.752], [0.375, 4.212, 17.1], [7.583, 8.795, 6.212], [6.082, 9.27, 6.677], [5.375, 2.733, 10.678], [3.524, 2.06, 12.92], [9.35, 7.722, 9.718], [2.229, 6.995, 5.727], [10.433, 10.322, 11.399], [9.071, 9.065, 6.868], [2.196, 9.582, 5.442], [1.836, 8.191, 12.013], [1.453, 8.596, 7.767], [3.56, 4.339, 5.824], [8.377, 7.744, 11.038], [3.37, 10.364, 7.652], [0.32, 8.16, 10.133], [4.518, 7.212, 8.55], [3.714, 2.834, 6.511], [6.852, 1.103, 13.37], [10.337, 1.147, 14.493], [5.624, 0.402, 14.233], [7.716, 2.152, 12.425], [5.448, 9.534, 13.317], [10.013, 1.24, 10.64], [4.658, 4.137, 10.338], [3.457, 1.497, 5.581], [0.476, 9.825, 22.532], [3.98, 2.051, 22.74], [3.796, 8.466, 15.267], [4.328, 1.336, 14.136], [0.616, 8.592, 19.049], [7.479, 0.578, 24.12], [5.914, 5.629, 12.208], [7.474, 9.824, 22.533], [1.776, 2.502, 15.406], [1.999, 4.072, 17.428], [3.855, 8.802, 18.771], [5.726, 6.985, 24.551], [7.492, 4.727, 20.439], [3.978, 0.577, 24.119], [9.196, 2.115, 19.067], [7.573, 10.04, 20.432], [0.554, 0.754, 16.369], [2.227, 8.416, 23.016], [9.228, 3.169, 23.036], [9.225, 4.543, 24.505], [2.228, 1.728, 24.556], [4.206, 9.778, 16.857], [5.727, 8.415, 23.016], [0.404, 10.021, 20.381], [0.215, 4.812, 20.403], [5.88, 2.076, 19.288], [5.665, 7.492, 19.166], [4.084, 4.815, 20.35], [4.008, 10.061, 20.427], [7.476, 5.835, 24.13], [3.976, 5.836, 24.13], [5.552, 8.127, 17.136], [9.226, 6.984, 24.551], [5.726, 9.79, 24.483], [0.076, 0.625, 18.427], [2.225, 4.543, 24.505], [5.728, 3.167, 23.037], [10.219, 5.065, 18.331], [7.397, 8.631, 19.047], [2.657, 3.329, 20.805], [0.476, 5.834, 24.129], [2.07, 1.411, 12.832], [3.975, 4.575, 22.551], [0.478, 0.578, 24.119], [5.582, 8.663, 20.864], [7.47, 3.425, 18.892], [2.36, 8.645, 20.898], [0.476, 4.576, 22.549], [5.727, 4.543, 24.504], [7.477, 4.577, 22.55], [2.393, 0.06, 16.627], [0.477, 2.054, 22.74], [9.23, 9.788, 24.484], [2.226, 6.984, 24.549], [5.751, 0.712, 20.764], [3.977, 7.299, 22.734], [0.476, 7.298, 22.732], [9.227, 8.414, 23.016], [9.071, 5.991, 20.384], [9.088, 3.424, 20.91], [2.229, 3.167, 23.036], [9.228, 1.727, 24.558], [7.477, 7.298, 22.733], [7.479, 2.053, 22.741], [7.503, 0.904, 18.824], [0.535, 2.959, 19.628], [2.289, 7.412, 19.063], [5.73, 1.728, 24.558], [2.228, 9.79, 24.484], [5.75, 3.424, 20.912], [9.271, 0.769, 20.623], [3.972, 9.824, 22.531], [2.237, 0.65, 20.41], [4.473, 0.723, 18.535], [4.016, 6.252, 18.905], [4.859, 7.287, 13.962], [1.25, 5.869, 13.137], [2.402, 2.282, 19.018], [8.24, 5.509, 12.809], [0.245, 5.033, 15.672], [9.248, 8.775, 20.907], [1.95, 5.83, 20.301], [10.119, 2.742, 17.085], [10.071, 9.434, 16.108], [4.339, 1.834, 11.539], [7.442, 9.24, 12.319], [0.527, 2.703, 13.446], [3.459, 3.593, 13.489], [1.308, 6.775, 15.169], [3.403, 3.675, 15.65], [5.733, 0.119, 15.803], [5.889, 5.955, 20.524], [9.297, 7.439, 18.404], [4.325, 3.445, 18.814], [3.174, 5.652, 15.22]]}, "structure_after_r2SCAN": {"cell_angstrom": [10.5, 10.5, 30.0], "elements": "Si O O O O Si O Si O O O O O O O O Si O O O O Si Si O Si Si Si Si O O O O O O O O O Si O O O Si Si O O O Si O Si Si Si Si O O Si O O O O O O O Si Si O O Si Si O Si O O O O O O O Hf O O O O O O Hf Hf Hf Hf Hf Hf Hf O O Hf Hf Hf Hf Hf Hf Hf Hf Hf Hf O O O O O Hf O O O Hf O O Hf O O O O O O O O O O O O O Hf O O Hf O O O O O Hf O O O O O O O O Po O Po La O O O O O O Po Po O Po Po O O La O O", "tags": "00000110011001011111111110001000100000011011111001110100100101001111111022111212111212111222212111111221221221112122111222122212221122221112211211111111111111111111111", "positions_angstrom": [[9.438, 1.567, 7.578], [3.667, 6.087, 7.737], [10.252, 8.343, 5.957], [7.912, 2.169, 7.731], [0.241, 3.894, 8.859], [1.996, 6.496, 11.722], [6.34, 6.203, 15.189], [0.986, 3.529, 7.486], [6.335, 0.138, 7.492], [3.608, 6.291, 11.579], [8.757, 3.186, 13.292], [3.45, 8.221, 9.26], [4.907, 9.695, 5.6], [0.418, 2.409, 11.313], [9.073, 8.654, 8.457], [1.788, 6.952, 17.156], [9.408, 8.582, 14.965], [8.329, 7.914, 16.028], [9.544, 4.729, 11.2], [1.33, 5.779, 10.418], [8.817, 9.631, 13.872], [4.973, 5.631, 10.975], [6.989, 7.065, 16.417], [9.994, 7.267, 14.228], [10.41, 5.101, 9.915], [6.342, 1.71, 7.847], [2.511, 9.424, 8.67], [1.383, 8.343, 6.161], [7.363, 6.237, 17.758], [2.467, 2.821, 7.608], [5.47, 8.047, 7.541], [5.261, 2.635, 7.031], [6.695, 3.093, 11.654], [9.355, 0.16, 6.797], [1.267, 4.969, 6.811], [10.402, 2.577, 6.722], [9.43, 6.233, 9.197], [3.481, 10.419, 6.012], [10.253, 1.352, 8.972], [2.018, 10.157, 10.005], [7.17, 7.687, 13.338], [2.72, 5.62, 6.491], [1.107, 9.236, 11.006], [8.53, 1.359, 11.197], [5.929, 1.899, 9.4], [5.421, 6.554, 9.704], [0.702, 4.19, 16.973], [7.583, 8.795, 6.212], [6.082, 9.27, 6.677], [5.446, 2.742, 10.673], [3.622, 2.015, 12.852], [9.394, 7.726, 9.701], [2.229, 6.995, 5.727], [10.433, 10.301, 11.38], [9.071, 9.065, 6.868], [2.196, 9.582, 5.442], [1.881, 8.184, 11.988], [1.453, 8.596, 7.767], [3.56, 4.339, 5.824], [8.456, 7.783, 11.033], [3.37, 10.364, 7.652], [0.367, 8.157, 10.104], [4.518, 7.212, 8.55], [3.714, 2.834, 6.511], [7.062, 1.133, 13.359], [10.46, 1.17, 14.447], [5.796, 0.427, 14.134], [7.835, 2.234, 12.41], [5.609, 9.597, 13.186], [10.086, 1.255, 10.628], [4.742, 4.152, 10.342], [3.457, 1.497, 5.581], [0.88, 9.802, 22.37], [4.384, 2.028, 22.579], [4.026, 8.45, 15.189], [4.508, 1.378, 14.064], [1.008, 8.583, 18.896], [7.883, 0.556, 23.959], [6.03, 5.699, 12.171], [7.879, 9.801, 22.372], [2.033, 2.464, 15.289], [2.335, 4.047, 17.26], [4.224, 8.768, 18.627], [6.131, 6.962, 24.39], [7.879, 4.715, 20.3], [4.382, 0.554, 23.958], [9.554, 2.119, 18.93], [7.957, 10.023, 20.274], [0.856, 0.718, 16.246], [2.631, 8.393, 22.855], [9.632, 3.146, 22.875], [9.63, 4.52, 24.344], [2.632, 1.706, 24.394], [4.496, 9.747, 16.752], [6.131, 8.392, 22.855], [0.782, 10.002, 20.236], [0.602, 4.775, 20.264], [6.255, 2.06, 19.132], [6.041, 7.47, 19.007], [4.472, 4.784, 20.186], [4.392, 10.032, 20.287], [7.88, 5.812, 23.969], [4.38, 5.813, 23.969], [5.897, 8.114, 16.962], [9.63, 6.961, 24.39], [6.13, 9.767, 24.322], [0.444, 0.615, 18.268], [2.629, 4.52, 24.344], [6.132, 3.144, 22.876], [10.574, 5.056, 18.2], [7.764, 8.62, 18.88], [3.043, 3.3, 20.65], [0.881, 5.812, 23.968], [2.184, 1.332, 12.801], [4.379, 4.552, 22.39], [0.882, 0.556, 23.958], [5.967, 8.643, 20.696], [7.849, 3.414, 18.742], [2.763, 8.608, 20.735], [0.88, 4.554, 22.388], [6.131, 4.52, 24.343], [7.882, 4.554, 22.389], [2.707, 0.076, 16.524], [0.881, 2.03, 22.579], [9.634, 9.765, 24.323], [2.63, 6.962, 24.388], [6.135, 0.699, 20.607], [4.381, 7.276, 22.573], [0.88, 7.275, 22.571], [9.631, 8.391, 22.855], [9.465, 5.969, 20.249], [9.476, 3.401, 20.745], [2.633, 3.144, 22.875], [9.632, 1.704, 24.397], [7.881, 7.275, 22.572], [7.883, 2.03, 22.58], [7.878, 0.884, 18.664], [0.92, 2.944, 19.443], [2.662, 7.378, 18.915], [6.134, 1.705, 24.397], [2.632, 9.767, 24.323], [6.141, 3.404, 20.748], [9.656, 0.754, 20.466], [4.376, 9.801, 22.37], [2.615, 0.624, 20.234], [4.8, 0.719, 18.407], [4.392, 6.23, 18.752], [5.098, 7.297, 13.868], [1.439, 5.808, 13.055], [2.774, 2.237, 18.881], [8.397, 5.584, 12.833], [0.536, 5.004, 15.543], [9.637, 8.754, 20.725], [2.33, 5.797, 20.139], [10.423, 2.739, 16.96], [10.47, 9.345, 15.92], [4.414, 1.789, 11.465], [7.645, 9.322, 12.276], [0.689, 2.676, 13.395], [3.548, 3.57, 13.355], [1.579, 6.745, 15.05], [3.637, 3.668, 15.495], [5.966, 0.136, 15.691], [6.277, 5.937, 20.352], [9.67, 7.421, 18.277], [4.691, 3.42, 18.646], [3.44, 5.652, 15.076]]}, "run_times": ["melt and quench of 2 cells with the learned potential PET-MAD, 64 runs (167 atoms): 2,121 to 5,614 s each on 4 vCPUs (AMD EPYC, Intel Xeon).", "r²SCAN relaxation, 128 runs (167 atoms): 525 to 2,650 s each on 16 vCPUs (AMD EPYC, Intel Xeon).", "HSE06 single point, 4 runs (167 atoms): 605 to 1,013 s each on 16 vCPUs (AMD EPYC)."]}